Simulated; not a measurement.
{"formula": "AgScHfS4", "space_group": "Imma", "property": "dielectric response", "method": {"name": "r²SCAN perturbation theory, at 0 K", "program": "dft"}, "notes": ["In our tests on crystals that have gaps under 1.5 eV and no Pb or Bi, the electronic permittivity was up to 40% off.", "The indices and the reflectance, at normal incidence, hold well below the gap and above the vibrations, and the polarisability is by Clausius and Mossotti's relation. A single permittivity is a mean over directions, and the single index and the reflectance follow from the mean electronic permittivity. The principal indices are listed lowest first, and the birefringence is their spread.", "Tensors have x along a and y in the plane of a and b, and a Born tensor is that of the atom at its site's listed position, with a row for each direction of the field. An element's sites are numbered in the structure's order.", "The listed frequencies are harmonic, at Γ and transverse, with each degenerate set given once. Stability away from Γ wasn't calculated.", "The values leave out spin–orbit coupling.", "The remaining notes are on the crystal's structure and ground state.", "r²SCAN puts Cu's and Ag's filled d levels too high, so such a compound's gap is typically 0.6 to 1.1 eV too narrow, and can close."], "caution": "Some of these results are doubtful; see the notes after them.", "values": {"static_permittivity": 20.4, "electronic_permittivity": 7.66, "ionic_permittivity": 12.7, "refractive_index": 2.77, "principal_refractive_indices": [2.732, 2.769, 2.803], "birefringence": 0.072, "reflectance_below_the_gap": 0.22, "electronic_polarisability_Å3_per_formula_unit": 25.2, "static_permittivity_tensor": [[25.3, 0, 0], [0, 16.6, 0], [0, 0, 19.2]], "electronic_permittivity_tensor": [[7.86, 0, 0], [0, 7.46, 0], [0, 0, 7.67]], "born_charges_e": [{"site": "Ag", "mean": 1.05, "tensor": [[1.02, 0, 0], [0, 1.09, 0], [0, 0, 1.06]]}, {"site": "Sc", "mean": 3.77, "tensor": [[3.09, 0, 0], [0, 4.57, 1.49], [0, 1.76, 3.65]]}, {"site": "Hf", "mean": 5.33, "tensor": [[6.68, 0, 1.3], [0, 3.88, 0], [1.04, 0, 5.44]]}, {"site": "S1", "mean": -2.58, "tensor": [[-3.26, 0, 0], [0, -2.33, -0.41], [0, -0.25, -2.14]]}, {"site": "S2", "mean": -2.5, "tensor": [[-2.13, 0, -0.36], [0, -2.43, 0], [-0.53, 0, -2.94]]}], "infrared_active_frequencies_cm-1": [59, 68, 75, 76, 81, 106, 145, 154, 184, 197, 210, 214, 234, 235, 253, 261, 315, 328, 338, 360], "permittivity_that_each_adds": [0.24, 0.87, 0.0, 0.06, 0.15, 0.1, 3.42, 1.87, 0.04, 0.38, 2.04, 1.05, 0.7, 0.66, 0.6, 0.04, 0.12, 0.12, 0.22, 0.0], "other_optical_frequencies_cm-1": [55, 78, 81, 83, 116, 202, 209, 222, 227, 228, 245, 261, 270, 281, 284, 310, 320, 339, 367], "highest_polar_longitudinal_frequency_cm-1": 365}, "structure": {"cell": {"a": 7.532, "b": 7.59, "c": 10.718}, "sites": [["Ag", "4e", 0, 0.25, 0.6216], ["Sc", "4a", 0, 0, 0], ["Hf", "4c", 0.25, 0.25, 0.25], ["S", "8h", 0, 0.021, 0.2432], ["S", "8i", 0.2313, 0.25, 0.0139]], "relaxed_in": "r²SCAN", "starting_structure": "a calculated one from the Alexandria database"}, "ground_state": {"method": "r²SCAN", "program": "dft", "energy_above_hull_meV_per_atom": 0, "magnetic_order": "none"}, "notes_on_the_results": {"notes": ["The k-mesh may be coarse for the vibrations. It wasn't refined further, since a small error in their forces would change the static permittivity by under 4%.", "The least direct gap is only 0.97 eV in r²SCAN, whose gaps are usually too narrow, so the electronic permittivity and the figures that grow with it may be too large. In our tests r²SCAN's ε∞ was 7% above measurement in GaAs, but 29% in Cu₂O, whose band edge has d states.", "Of the 12.7 that the ions add to the mean permittivity, 3.42 comes from the vibration at 145 cm⁻¹ (kinetic energy 48% S, 26% Hf and 19% Ag), 2.04 from that at 210 cm⁻¹ (55% Sc and 43% S) and 1.87 from that at 154 cm⁻¹ (46% Hf, 30% S, 12% Sc and 11% Ag). The lowest vibration that adds 0.1 or more is at 59 cm⁻¹ (69% Hf, 16% S and 12% Sc), and adds 0.24. The polar vibrations' mean frequency, weighted by what each adds and taken over inverse squares, is 138 cm⁻¹.", "The lowest optical vibration's kinetic energy is 86% Hf and 10% S, and the highest one's 100% S.", "The structure's symmetry forbids piezoelectricity."], "on_the_method": {"known_error": "In our tests against measurements, in r²SCAN, electronic permittivities over 5, in transition metals' compounds, were typically 16% too high (12 crystals), and static ones from 20 to 40 were 16% off (20, mostly measured at room temperature)."}}, "run_times": {"this_property": ["r²SCAN DFPT Γ-point phonons, permittivity and Born charges with their ground state (14 atoms, 72 k-points, 6×6×6 k-mesh for the density and further k-points of its own for the field's response): 2.2 min on 16 vCPUs (AMD EPYC)."]}}